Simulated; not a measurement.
{"formula": "Ni13Pd2", "space_group": "P-1", "property": "Bader charges", "method": {"name": "r²SCAN, with Bader's analysis of the density", "program": "our DFT code", "known_error": "In our tests on over 100 crystals, our DFT code's and VASP's mean charges of an element differed by 0.01 e in the median, and by about 0.3 e at most, in perchlorates, where our DFT code's match a calculation with all the electrons."}, "notes": ["Sites are numbered by element in the order of the structure's list, and are given only where an element's atoms differ by 0.05 e or more.", "A Bader charge is not an oxidation state: in a salt it's usually smaller, and in an alloy it also counts how the atoms share the space.", "Our own script averages the atoms' charges, and gives any maximum of the density on a bond between two like atoms of a non-metal or metalloid to those atoms.", "Electrons between the atoms, as in an electride, count as an atom's unless the density has a maximum there.", "The remaining notes are on the crystal's structure and ground state.", "r²SCAN can give a metal moments that are too large, or that the real one lacks, and can choose the wrong order."], "structure": {"cell": {"a": 6.049, "b": 6.072, "c": 6.079, "alpha": 116.64, "beta": 117.03, "gamma": 91.41}, "sites": [["Ni", "1a", 0, 0, 0], ["Ni", "2i", 0.0694, 0.7129, 0.1963], ["Ni", "2i", 0.1174, 0.1511, 0.491], ["Ni", "2i", 0.2749, 0.4239, 0.3622], ["Ni", "2i", 0.3195, 0.1424, 0.9317], ["Ni", "2i", 0.4523, 0.605, 0.1903], ["Ni", "2i", 0.4894, 0.0771, 0.3471], ["Pd", "2i", 0.199, 0.6594, 0.7779]], "relaxed_in": "r²SCAN", "starting_structure": "a calculated one from the Alexandria database"}, "values": {"mean_charges_e": {"Ni": 0.05, "Pd": -0.3}, "charges_of_unlike_sites_e": {"Ni1": -0.01, "Ni2": 0.07, "Ni3": 0.04, "Ni4": 0.04, "Ni5": 0.02, "Ni6": 0.03, "Ni7": 0.1}, "mean_basin_volumes_Å3": {"Ni": 10.8, "Pd": 15.0}}, "ground_state": {"method": "r²SCAN", "program": "our DFT code", "energy_above_hull_meV_per_atom": 108, "magnetic_order": "ferromagnetic"}, "run_times": {"this_property": ["Our DFT code, r²SCAN single point with Bader charges (15 atoms, 8×8×8 k-mesh, spin-polarised): 4.9 min on 16 vCPUs (AMD EPYC)."]}}